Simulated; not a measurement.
{"formula": "Ni2PuO6", "space_group": "Pnnm", "property": "magnetic ground state among collinear orders", "method": {"name": "r²SCAN+U (U = 2.4 eV on Ni and 1 eV on Pu)", "program": "dft", "known_error": "On oxides and halides with a U in our tests, it told rightly whether a magnet has a net moment or is an antiferromagnet in 158 of 184, missed measured ordered moments by 0.3 μB on average, and gave an order to 10 of 11 that really have none."}, "notes": ["The moments are spins alone, and a site's is that within a sphere whose radius is about 0.4 of its atom's shortest bond.", "A label such as O1 counts that element's sites, in the structure's order.", "The values with spin–orbit coupling rest on a further run, with no atom moved and the spins started along c. All the others leave it out. A small change in an actinide's spin doesn't show that the coupling matters little.", "The polarisation is averaged over about 0.1 eV.", "The moments on plutonium are the spins alone, without the orbital moment, which opposes the spin and is usually as large or larger. The real moments on plutonium, and their order, may be quite different, or they may vanish."], "caution": "Some of these results are doubtful; see the notes after them.", "values": {"magnetic_order": "ferromagnetic", "kind_of_order_is_decided_in_this_method": true, "net_moment_μB_per_formula_unit": 4.0, "magnetisation_T": 0.46, "site_moments_μB": {"Ni": 1.41, "Pu": 1.51, "O1": -0.09, "O2": -0.15}, "spin_polarisation_at_fermi_level_percent": 100, "whole_band_gap_of_the_insulating_spin_eV": 2.07, "with_spin_orbit": {"sizes_of_spin_moments_μB": {"Ni": 1.42, "Pu": 1.33, "O": 0.11}, "net_spin_moment_μB_per_formula_unit": 3.96}, "without_it_on_the_same_k_points": {"sizes_of_spin_moments_μB": {"Ni": 1.41, "Pu": 1.51, "O": 0.13}, "net_spin_moment_μB_per_formula_unit": 4.0}, "list_of_orders": [{"order": "parallel spins", "energy_meV_per_magnetic_atom": 0}, {"order": "Ni opposed to Pu (spins opposed in all of the Ni–Pu pairs at 3.01 Å, all at 3.59 Å, none of the Ni–Ni pairs at 3.61 Å and none at 5.56 Å) (0.9 μB on Pu)", "energy_meV_per_magnetic_atom": 21}, {"order": "spins opposed in half of the Ni–Pu pairs at 3.01 Å, half at 3.59 Å, none of the Ni–Ni pairs at 3.61 Å and all at 5.56 Å", "energy_meV_per_magnetic_atom": 32}]}, "structure": {"cell": {"a": 4.54, "b": 5.099, "c": 8.784}, "sites": [["Ni", "4e", 0, 0, 0.1832], ["Pu", "2c", 0, 0.5, 0], ["O", "4g", 0.2143, 0.1725, 0], ["O", "8h", 0.2417, 0.6745, 0.1682]], "relaxed_in": "r²SCAN+U (U = 2.4 eV on Ni and 1 eV on Pu)", "starting_structure": "a calculated one from the Alexandria database"}, "ground_state": {"method": "r²SCAN+U", "program": "dft", "energy_above_hull_meV_per_atom": 216}, "notes_on_the_results": {"notes": ["By their coarse meshes of k-points, the list's energies can be several meV off.", "This is the lowest state found from 18 collinear starts. The list's distances and energies, per Ni or Pu atom, are from rougher runs with fewer k-points, on the structure relaxed from parallel spins. The list leaves out further states, from +41 up.", "The electrons with a U may settle in several states, and this is the lowest that a search found in this cell.", "It is a half-metal, with its gap in the minority spin.", "The crystal comes out as a metal with its U, which suits insulators: a U favours moments, and an order of charges or orbitals that would open a gap can be missed."]}}